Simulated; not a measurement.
{"formula": "CuAu2Te4", "space_group": "C2/m", "property": "Bader charges", "method": {"name": "r²SCAN, with Bader's analysis of the density", "program": "our DFT code", "known_error": "In our tests on over 100 crystals, our DFT code's and VASP's mean charges of an element differed by 0.01 e in the median, and by about 0.3 e at most, in perchlorates, where our DFT code's match a calculation with all the electrons."}, "notes": ["Sites are numbered by element in the order of the structure's list, and are given only where an element's atoms differ by 0.05 e or more.", "A Bader charge is not an oxidation state: in a salt it's usually smaller, and in an alloy it also counts how the atoms share the space.", "Our own script averages the atoms' charges, and gives any maximum of the density on a bond between two like atoms of a non-metal or metalloid to those atoms.", "Electrons between the atoms, as in an electride, count as an atom's unless the density has a maximum there.", "The values leave out spin–orbit coupling."], "values": {"mean_charges_e": {"Cu": 0.31, "Au": -0.26, "Te": 0.05}, "charges_of_unlike_sites_e": {"Te1": 0.09, "Te2": 0.01}, "mean_basin_volumes_Å3": {"Cu": 12.5, "Au": 22.4, "Te": 28.4}}, "structure": {"cell": {"a": 13.038, "b": 4.268, "c": 7.445, "beta": 124.4}, "sites": [["Cu", "2a", 0, 0, 0], ["Au", "4i", 0.2533, 0, 0.2599], ["Te", "4i", 0.1099, 0, 0.4539], ["Te", "4i", 0.387, 0, 0.0571]], "relaxed_in": "r²SCAN", "starting_structure": "a calculated one from the Alexandria database"}, "ground_state": {"method": "r²SCAN", "program": "our DFT code", "energy_above_hull_meV_per_atom": 114, "magnetic_order": "none"}, "run_times": {"this_property": ["Our DFT code, r²SCAN single point with Bader charges (7 atoms, 540 k-points): 12 s on 16 vCPUs (AMD EPYC)."]}}